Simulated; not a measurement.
{"formula": "Sr2CaBi2Cu2O8", "space_group": "Ccc2", "property": "relaxed structure and formation energy", "method": {"name": "r²SCAN+rVV10", "program": "dft", "known_error": "On layered crystals in our tests, it missed measured formation enthalpies by 0.08 eV per atom and volumes by 1.9% on average. Its competing phases and elements may have used any of our builds. Put on one zero, their energies agreed within 0.13 meV per atom in nine of ten, but about one magnetic run in fifty ended in another state."}, "notes": ["A learned potential took the relaxation's first steps, and DFT finished it. No distortion of lower symmetry was looked for, except any that an order of spins or orbitals brings, so the crystal may be unstable against one.", "The values with spin–orbit coupling rest on a further run, with no atom moved and the spins started along c. All the others leave it out. In our tests on four compounds of Pb, formation energies lay 0.12 eV per atom below measured enthalpies on average without the coupling, and 0.03 below with it.", "The hull is built from a list of measured and predicted phases of these elements, in the same method. Most of those were relaxed by a learned potential and then loosely by DFT, which in a few left the potential's cell as it was.", "In our tests the cohesive energies of 22 transition metals missed by 0.4 eV per atom on average, and a compound carries its elements' errors in proportion.", "Without spin–orbit coupling, which lowers free atoms of Tl, Pb, Bi and Po, the cohesive energy is too high.", "A label such as O1 counts that element's sites, in the structure's order.", "The relaxed crystal is itself among the listed phases, one from the Materials Project.", "r²SCAN binds monovalent Cu in oxides too weakly against divalent Cu and the metal, by about 0.1 eV for each Cu atom in our test against measurement. So it makes Cu₂O unstable against CuO and Cu, though the real one is stable.", "Without a U, r²SCAN+rVV10 can turn an insulating oxide or halide with moments into a metal.", "r²SCAN+rVV10 can give a metal moments that are too large, or that the real one lacks, and can choose the wrong order."], "caution": "Some of these results are doubtful; see the notes after them.", "structure": {"cell": {"a": 5.412, "b": 31.078, "c": 5.333}, "sites": [["Sr", "8d", 0.2466, 0.1445, 0], ["Ca", "4c", 0.25, 0.25, 0.0006], ["Bi", "8d", 0.2322, 0.4481, 0.5316], ["Cu", "8d", 0.2497, 0.2986, 0.5005], ["O", "8d", 0.0003, 0.3013, 0.2502], ["O", "8d", 0.0004, 0.2002, 0.7509], ["O", "8d", 0.1478, 0.4447, 0.9272], ["O", "8d", 0.2226, 0.1159, 0.4963]], "relaxed_in": "r²SCAN+rVV10", "before_relaxation": {"source": "a calculated one from the Alexandria database", "space_group": "Ccc2", "cell": {"a": 5.487, "b": 32.055, "c": 5.418}, "sites": [["Sr", "8d", 0.245, 0.1461, 0], ["Ca", "4c", 0.25, 0.25, 0.0003], ["Bi", "8d", 0.2282, 0.4463, 0.5329], ["Cu", "8d", 0.2493, 0.2981, 0.5001], ["O", "8d", 0.0004, 0.301, 0.2498], ["O", "8d", 0.0006, 0.2005, 0.7508], ["O", "8d", 0.1535, 0.444, 0.9292], ["O", "8d", 0.2236, 0.1166, 0.4963]]}}, "values": {"formation_energy_eV_per_atom": -1.952, "energy_above_hull_meV_per_atom": 18, "cohesive_energy_eV_per_atom": 4.77, "band_gap_eV": 0.0, "states_at_fermi_level_per_eV_per_atom": 0.09, "unenhanced_sommerfeld_coefficient_mJ_per_K2_per_mol_of_atoms": 0.21, "density_g_per_cm3": 6.58, "volume_Å3_per_atom": 14.95, "magnetic_order": "antiferromagnetic", "kind_of_order_is_decided_in_this_method": true, "net_moment_μB_per_formula_unit": 0.0, "formation_energy_with_spin_orbit_eV_per_atom": -1.909, "band_gap_with_spin_orbit_eV": 0.0, "states_at_fermi_level_with_spin_orbit_per_eV_per_atom": 0.1, "dimensions_of_bonding": 2, "is_polar": true, "nearest_neighbours_Å": {"Cu–O": 1.9, "Bi–O": 2.01, "Ca–O": 2.45, "Sr–O": 2.55}, "neighbours": {"Sr": "9 O at 2.55 to 3.01 Å", "Ca": "8 O (4 at 2.45 and 4 at 2.48 Å) [CaO₈ cube]", "Bi": "3 O (1 at 2.01, 1 at 2.13 and 1 at 2.16 Å) [BiO₃ trigonal pyramid]", "Cu": "5 O (4 at 1.90 and 1 at 2.66 Å) [CuO₄ square]", "O1 and O2": "2 Cu at 1.90 Å (175 to 178° apart), 2 Ca at 2.45 to 2.48 Å and 2 Sr at 2.55 to 2.56 Å", "O3": "2 Bi at 2.13 and 2.16 Å (117° apart) and 1 Sr at 2.86 Å", "O4": "1 Bi at 2.01 Å, 1 Cu at 2.66 Å and 4 Sr at 2.69 to 3.01 Å"}, "shortest_distances_of_other_pairs_Å": {"Cu–Cu": 3.02, "Ca–Cu": 3.06, "Sr–Cu": 3.2, "Sr–Ca": 3.28, "Bi–Bi": 3.66, "Sr–Sr": 3.77, "Ca–Ca": 3.8, "Sr–Bi": 3.81}, "lowest_mixture_of_other_formulas": [{"formula": "SrBi2O4", "space_group": "C2/m", "share_of_atoms": 0.467, "formation_energy_eV_per_atom": -1.904, "structure_is_from": "the Materials Project"}, {"formula": "CaCu3O4", "space_group": "Pm-3n", "share_of_atoms": 0.213, "formation_energy_eV_per_atom": -1.45, "structure_is_from": "the Materials Project"}, {"formula": "Sr2CuO3", "space_group": "Immm", "share_of_atoms": 0.2, "formation_energy_eV_per_atom": -2.376, "structure_is_from": "the Materials Project"}, {"formula": "Ca2CuO3", "space_group": "Immm", "share_of_atoms": 0.12, "formation_energy_eV_per_atom": -2.473, "structure_is_from": "the Materials Project"}], "energy_above_that_mixture_meV_per_atom": 18}, "measured": ["Measured on Bi2Sr2CaCu2O8 (2212, I4/mmm): density 6.4 g/cm³.", "Measured on Bi2Sr2CaCu2O8 (Bi2212): density 6.51 g/cm³ (maximum density of ceramics, approximate).", "Measured on Bi2Sr2CaCu2O8 (Bi-2212, I4/mmm): density 6.5 g/cm³ (approximate value, X-ray density)."], "notes_on_the_results": {"notes": ["The states at the Fermi level are averaged over about 0.1 eV. Its bands overlap so little that this average may be what gives it most of them, so they and the Sommerfeld coefficient are only rough.", "Through its 9 O, Sr shares faces with 4 Sr, 1 Ca and 4 Cu, edges with 2 Bi, and corners with 4 Sr, 4 Ca and 2 Bi. Through its 8 O, Ca shares faces with 2 Sr, edges with 4 Ca and 8 Cu, and corners with 8 Sr. Through its 3 O, Bi shares edges with 2 Sr, and corners with 2 Sr, 2 Bi (Bi–O–Bi 117°) and 1 Cu. Through its 5 O, Cu shares faces with 4 Sr, edges with 4 Ca, and corners with 1 Bi and 4 Cu (Cu–O–Cu 175 to 178°).", "The strongest bonds, judged by their lengths, form layers, and the shortest contact between those is Bi–O at 3.41 Å.", "The formation energy is relative to fcc Sr (ferromagnetic in r²SCAN+rVV10, unlike the real metal; the moments lower that metal by about 8 meV per Sr atom), fcc Ca, rhombohedral Bi, fcc Cu and O₂ molecules.", "Learned potentials relaxed some other structures of this formula and put them higher, and DFT didn't calculate them. The nearest is in space group I4/mmm, and is estimated to lie about 65 meV per atom higher.", "It has no gap, as the valence and conduction bands overlap, by at least 0.13 eV.", "With spin–orbit coupling it has no gap, as the valence and conduction bands overlap by at least 0.11 eV. Without it there is none, as they overlap by at least 0.13 eV. The two overlaps come from different k-points, so a change in them needn't all be the coupling's."]}, "run_times": {"relaxation_and_ground_state": ["The learned potential PET-MAD, first guess at the structure, which DFT may not use (30 atoms): 15 s on 4 vCPUs (AMD EPYC).", "r²SCAN+rVV10 single point, 19 runs: from 20 s (30 atoms, 80 k-points, light settings) to 71 s (30 atoms, 80 k-points, spin-polarised, light settings) on 16 vCPUs (AMD EPYC), summing to 12 min.", "r²SCAN+rVV10 relaxation, 10 runs (30 atoms, spin-polarised): from 80 s (96 k-points, 6 steps) to 3.1 min (196 k-points, 3 steps) on 16 vCPUs (AMD EPYC), summing to 22 min.", "r²SCAN+rVV10 single point with band energies, 2 runs (30 atoms, 196 k-points, spin-polarised): 2.4 min (bands at 37 k-points) and 4.7 min (bands at 186 k-points) on 16 vCPUs (AMD EPYC).", "r²SCAN+rVV10 single point with density of states (30 atoms, 60 k-points, 480-point k-mesh for the density of states, spin-polarised): 4.7 min on 16 vCPUs (AMD EPYC).", "r²SCAN+rVV10+SOC single point with density of states, 2 runs (30 atoms, 60 k-points, 480-point k-mesh for the density of states): 38 to 50 min each on 16 vCPUs (AMD EPYC).", "r²SCAN+rVV10+SOC single point with band energies, 2 runs (30 atoms, 60 k-points, bands at 16 k-points): 1.9 min each on 16 vCPUs (AMD EPYC).", "Together these used 37 vCPU-hours."]}}